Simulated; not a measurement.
{"formula": "Ca2CuSn", "space_group": "P4/mmm", "property": "relaxed structure and formation energy", "method": {"name": "r²SCAN", "program": "dft", "known_error": "On alloys and other crystals with few anions or none in our tests, it missed measured formation enthalpies by 0.05 eV per atom and volumes by 1.5% on average. Its competing phases and elements may have used any of our builds. Put on one zero, their energies agreed within 0.13 meV per atom in nine of ten, but about one magnetic run in fifty ended in another state."}, "notes": ["A learned potential took the relaxation's first steps, and DFT finished it. No distortion of lower symmetry was looked for, except any that an order of spins or orbitals brings, so the crystal may be unstable against one.", "The values with spin–orbit coupling rest on a further run, with no atom moved. All the others leave it out.", "The hull is built from a list of measured and predicted phases of these elements, in the same method. Most of those were relaxed by a learned potential and then loosely by DFT, which in a few left the potential's cell as it was.", "In our tests the cohesive energies of 22 transition metals missed by 0.4 eV per atom on average, and a compound carries its elements' errors in proportion.", "The states at the Fermi level are averaged over about 0.1 eV.", "The formation energy is relative to fcc Ca, fcc Cu and grey Sn.", "r²SCAN puts grey tin, the reference for Sn, about 0.1 eV per atom too far below white tin, the metal (against the real difference in Mehl et al., arXiv:2010.07168). So a metal's formation energy can be about 0.1 eV too high for each Sn atom, as our fit to measured intermetallics also finds, with a wide scatter. That changes its energy above the hull only where elemental Sn is a competing phase."], "structure": {"cell": {"a": 3.566, "c": 7.84}, "sites": [["Ca", "2g", 0, 0, 0.2261], ["Cu", "1c", 0.5, 0.5, 0], ["Sn", "1d", 0.5, 0.5, 0.5]], "relaxed_in": "r²SCAN", "before_relaxation": {"source": "a calculated one from the Alexandria database", "space_group": "P4/mmm", "cell": {"a": 3.596, "c": 7.872}, "sites": [["Ca", "2g", 0, 0, 0.2273], ["Cu", "1c", 0.5, 0.5, 0], ["Sn", "1d", 0.5, 0.5, 0.5]]}}, "values": {"formation_energy_eV_per_atom": -0.359, "energy_above_hull_meV_per_atom": 215, "cohesive_energy_eV_per_atom": 3.19, "band_gap_eV": 0.0, "states_at_fermi_level_per_eV_per_atom": 0.44, "unenhanced_sommerfeld_coefficient_mJ_per_K2_per_mol_of_atoms": 1.03, "density_g_per_cm3": 4.37, "volume_Å3_per_atom": 24.92, "magnetic_order": "none", "formation_energy_with_spin_orbit_eV_per_atom": -0.36, "band_gap_with_spin_orbit_eV": 0.0, "states_at_fermi_level_with_spin_orbit_per_eV_per_atom": 0.44, "dimensions_of_bonding": 3, "is_polar": false, "nearest_neighbours_Å": {"Ca–Cu": 3.08, "Ca–Sn": 3.31}, "neighbours": {"Ca": "4 Cu at 3.08 Å, 4 Sn at 3.31 Å and 5 Ca (1 at 3.55 and 4 at 3.57 Å)", "Cu": "8 Ca at 3.08 Å [cube]", "Sn": "8 Ca at 3.31 Å and 4 Sn at 3.57 Å"}, "shortest_distances_of_other_pairs_Å": {"Cu–Cu": 3.57, "Cu–Sn": 3.92}, "lowest_mixture_of_other_formulas": [{"formula": "Ca2Sn", "space_group": "Pnma", "share_of_atoms": 0.75, "formation_energy_eV_per_atom": -0.766, "structure_is_from": "the Materials Project"}, {"formula": "Cu", "share_of_atoms": 0.25}], "energy_above_that_mixture_meV_per_atom": 215}, "notes_on_the_results": {"notes": ["Another structure of this formula, one built by analogy with a form of Ca₂AgSn, in space group Fm-3m, lies 35 meV per atom below the crystal. That structure has a formation energy of −0.394 eV per atom and 25.4 Å³ per atom, and is listed with 4 atoms in its primitive cell. On its own mesh of k-points, that structure's gap is zero in r²SCAN.", "No moments survive from a start with parallel spins."]}, "run_times": {"relaxation_and_ground_state": ["The learned potential PET-MAD, first guess at the structure, which DFT may not use (4 atoms): 8 s on 4 vCPUs (AMD EPYC).", "r²SCAN single point, 3 runs (4 atoms): from 8 s (294 k-points, spin-polarised, light settings) to 11 s (100 k-points, spin-polarised) on 4 vCPUs (Intel Xeon), summing to 29 s.", "r²SCAN relaxation (4 atoms, 384 k-points, 4 steps): 17 s on 4 vCPUs (Intel Xeon).", "r²SCAN relaxation (4 atoms, 2,028 k-points, 5 steps): 30 s on 16 vCPUs (Intel Xeon).", "r²SCAN single point with band energies (4 atoms, 432 k-points, bands at 205 k-points): 14 s on 4 vCPUs (Intel Xeon).", "r²SCAN single point with density of states (4 atoms, 1,600 k-points): 20 s on 4 vCPUs (Intel Xeon).", "r²SCAN+SOC single point with density of states (4 atoms, 1,600 k-points): 26 s on 16 vCPUs (Intel Xeon).", "Together these used 21 vCPU-minutes."]}}